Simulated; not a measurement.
{"material": "amorphous As₁₀Se₉₀", "nominal_atomic_percent": {"As": 10.0, "Se": 90.0}, "how_its_cells_were_made": "A learned potential (a NEP) cooled 6 melts of about 100 atoms (starting temperature 1200 K) at 0.7 K/ps, under 0.3 GPa, and another, PET-MAD, annealed them. VASP, in r²SCAN+rVV10 without spin, then relaxed each glass's atoms and volume at 0 K. The melts were cooled under a load, which was chosen to bring six trial glasses near their measured densities. So fast a quench leaves more disorder than a real glass has, and the composition may really crystallise or unmix.", "cells": 6, "density": {"method": "The volume that VASP's r²SCAN+rVV10 gave after the learned potential's quench.", "known_error": "It was about 4% under the measured density in 32 chalcogenide glasses and films.", "g_per_cm3": 4.22}, "thermal_conductivity": {"method": "Calculated by the harmonic theory of Allen and Feldman, in r²SCAN+rVV10 without spin, by our plane-wave PAW DFT code. That relaxed each cell's atoms again at its volume, to 0.003 eV/Å, and found its force constants by perturbation theory, at 300 eV and Γ. They were interpolated to 4×4×4 wavevectors, with the long-ranged forces of the Born charges. A mode's diffusivity sums its couplings to the others by the heat flux, and we gave that sum's delta function a Gaussian's standard deviation of 0.33 to 0.35 meV, which is four spacings of the lower half of the modes. The modes have Bose–Einstein statistics, and the structure is frozen at every temperature. Anharmonicity, the long free paths of sound waves, any electrons' heat and a film's interfaces are left out.", "known_error": "It usually reads low, and it failed its check on changes. For about 35 chalcogenide glasses and films at room temperature, it gave a median of about 0.75 of the measured value, and 0.6 to 1.15 for eight in ten. Most bulk selenides read about 0.7, as did Ge₂Sb₂Te₅, the best-measured film, while one laboratory's films and two Te-rich glasses mostly read high. It followed the changes among bulk Ge–Ga–Se glasses, but among like tellurides it did worse than assuming none. Other temperatures are unchecked, and many such glasses soften or crystallise below 600 K.", "numerical_tests": "In tests on about ten chalcogenide cells, another k-point moved the value at 300 K by up to 4%, and the recommended 500 eV by about 1% at most. Leaving out the Born charges' forces lowered it by 2 to 6%. VASP's force constants, with our own sum, gave 7% more in one cell. Twice the atoms moved GeSe₂'s by −1 ± 3%.", "cautions": ["Some of these results are doubtful; see the notes after them."], "at_300_k_w_per_m_k": 0.136, "its_standard_error_over_the_cells": 0.005, "by_cell_at_300_k_w_per_m_k": {"1": 0.151, "2": 0.149, "3": 0.137, "4": 0.126, "5": 0.133, "6": 0.122}, "thermal_diffusivity_at_300_k_mm2_per_s": 0.106, "by_temperature_w_per_m_k": {"100 K": 0.126, "150 K": 0.132, "200 K": 0.134, "250 K": 0.136, "300 K": 0.136, "400 K": 0.137, "500 K": 0.137, "600 K": 0.138}, "notes_on_the_results": {"cautions": ["In cell 3, some interpolated modes away from Γ are imaginary, and are left out."]}}, "minimum_thermal_conductivity": {"method": "Cahill and Pohl's formula, for comparison, with the speeds of sound from Voigt's averages of VASP's r²SCAN+rVV10 elastic constants. For those a learned potential proposed how the ions follow a strain.", "known_error": "It reads high. For about 35 chalcogenides, the value at 300 K was a median 1.3 times the measured one, and 1.1 to 2.1 for eight in ten. Such cells' Young's moduli average about 14% under the measured ones, so the speeds are probably a little low.", "longitudinal_and_transverse_speeds_km_per_s": [1.97, 1.07], "at_300_k_w_per_m_k": 0.23, "at_high_temperature_w_per_m_k": 0.23}, "thermodynamics": {"method": "Our harmonic sums over the same r²SCAN+rVV10 modes of our DFT code, at constant volume.", "known_error": "They weren't checked against measurements. They leave out anharmonicity, expansion, the glass transition and the configurational entropy.", "heat_capacity_j_per_g_k": {"100 K": 0.23, "150 K": 0.269, "200 K": 0.287, "250 K": 0.297, "300 K": 0.303, "400 K": 0.309, "500 K": 0.312, "600 K": 0.314}, "vibrational_entropy_at_300_k_j_per_k_and_mole_of_atoms": 44.5, "zero_point_energy_mev_per_atom": 24.4}, "vibrations": {"method": "Our sums over the same harmonic r²SCAN+rVV10 modes and Allen–Feldman diffusivities of our DFT code, with the cells pooled. A participation ratio is 1 where all atoms share a mode's energy equally.", "known_error": "They weren't checked against measurements. In four cells of various glasses, VASP's wavenumbers agreed within about 5 cm⁻¹ (root mean square). So small a cell describes the lowest band poorly, and overstates a localised mode's participation ratio.", "columns": ["per cent of the modes", "their mean diffusivity in mm²/s", "per cent of the conductivity at 300 K", "their mean participation ratio at Γ", "per cent of the infrared intensity at Γ, by the Born charges of every cell"], "by_wavenumber_per_cm": {"0 to 20": [4.3, 0.356, 14.9, 0.45, 0.3], "20 to 40": [11.9, 0.24, 27.9, 0.52, 1.5], "40 to 60": [12.8, 0.175, 21.8, 0.49, 2.9], "60 to 80": [10.5, 0.127, 13.0, 0.44, 4.3], "80 to 100": [9.3, 0.092, 8.3, 0.39, 4.7], "100 to 120": [8.7, 0.07, 5.9, 0.33, 4.7], "120 to 140": [6.3, 0.033, 2.0, 0.2, 4.0], "140 to 160": [1.4, 0.008, 0.1, 0.09, 0.9], "160 to 180": [0.2, 0.01, 0.0, 0.03, 2.5], "180 to 200": [0.6, 0.006, 0.0, 0.04, 4.0], "200 to 220": [5.2, 0.017, 0.8, 0.11, 20.6], "220 to 240": [8.3, 0.025, 1.9, 0.18, 23.7], "240 to 260": [10.0, 0.023, 2.1, 0.19, 14.4], "260 to 280": [9.6, 0.015, 1.2, 0.13, 10.3], "280 to 300": [0.8, 0.002, 0.0, 0.04, 0.7], "300 to 320": [0.2, 0.0, 0.0, 0.02, 0.5]}}, "dielectric_response": {"method": "Perturbation theory in r²SCAN+rVV10 by our DFT code, on one shifted k-point, with the ions' part from the harmonic modes at Γ. One soft mode can dominate that part in a cell, so these are medians over every cell.", "known_error": "These weren't checked against measurements, and defect levels in a quenched cell's gap can inflate them. In 99 chalcogenide cells the electronic constant was a median 6% above that of a method in VASP, and the static one 9%.", "electronic_dielectric_constant": 7.56, "static_dielectric_constant": 9.41, "mean_born_charges_e": {"As": 1.55, "Se": -0.17}}, "run_times": ["r²SCAN+rVV10 relaxation, perturbation theory with a field and Allen–Feldman sums in our DFT code, 6 runs (100 atoms): 1,100 to 1,503 s each on 16 vCPUs (AMD EPYC)."]}